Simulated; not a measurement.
{"formula": "Cd2Re2O7", "space_group": "Fd-3m", "property": "sound speeds, the Debye temperature, and rough estimates of the thermal conductivity", "method": {"name": "Christoffel's equation for sound, starting from the crystal as relaxed in rev-vdW-DF2", "program": "VASP 6.6.1 for the ground state", "in_general": "The elastic constants, from strained cells in the ground state's own method, give the speeds and the Debye temperature. Cahill's model gives the conductivity of a glass, and Slack's formula a rough one for the crystal, with no scattering calculated and the anharmonicity guessed from Poisson's ratio. In our test on 51 measured crystals, with r²SCAN's elastic constants, Slack's was typically off by a factor of 2.6, either way. The ground state's own program gives the stresses. Our own scripts fit the elastic constants to them, and apply the published formulas.", "caveats": ["The ground state's runs didn't search the filling of the open d or f shell, so a state of lower energy, perhaps with a gap, may have been missed."]}, "structure": {"origin_choice": 2, "cell": {"a": 10.289}, "sites": [["Cd", "16c", 0, 0, 0], ["Re", "16d", 0.5, 0.5, 0.5], ["O", "8a", 0.125, 0.125, 0.125], ["O", "48f", 0.4351, 0.125, 0.125]], "relaxed_in": "rev-vdW-DF2", "starting_structure": "a measured one from the Crystallography Open Database"}, "values": {"longitudinal_sound_speed_of_a_polycrystal_in_km/s": null, "shear_sound_speed_of_a_polycrystal_in_km/s": null, "Debye_mean_of_the_sound_speeds_in_km/s": null, "highest_sound_speed_in_any_direction_in_km/s": null, "lowest_sound_speed_in_any_direction_in_km/s": null, "acoustic_impedance_of_a_polycrystal_in_MRayl": null, "Debye_temperature_from_the_elastic_constants_in_K": null, "least_lattice_thermal_conductivity_at_300_K_by_Cahill's_model_in_W/(m_K)": null, "lattice_thermal_conductivity_at_300_K_by_Slack's_formula_in_W/(m_K)": null}, "notes_on_the_results": {"notes": ["Sound, from the elastic constants by VASP's rev-vdW-DF2: not settled. This state's structure is not its own minimum, so it has no elastic constants."]}}